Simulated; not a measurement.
{"formula": "CsIO3", "space_group": "R3m", "property": "the gap in a hybrid whose share of exact exchange follows the crystal's screening", "method": {"name": "a dielectric-dependent hybrid, starting from the crystal as relaxed in r²SCAN", "program": "dft", "run_in": "DD-r²SCANH with spin–orbit coupling", "in_general": "DD-r²SCANH is r²SCAN with a share 1/ε∞ of exact exchange at every range. Elements beyond Ni bring spin–orbit coupling, except beside some lanthanides. Zero-point motion, narrowing wide gaps by up to 1 eV, is omitted. Allowing for both, over 39 solids (Riemelmoser et al., 2026, Nat. Commun. 17, 8323) its mean error was 0.1 eV for gaps under 4.5 eV and 0.4 above. HSE06 rivals it only below 2 eV. The DFT code gives the permittivity and the levels, and our own scripts find the band edges among them.", "caveats": ["This hybrid has no fitted number, but its authors chose r²SCAN as its base by agreement with measured band gaps, and this crystal may have been among those compared."]}, "notes": ["The DFT code calculated the crystal as relaxed in r²SCAN, with no atom moved, in the dielectric-dependent hybrid DD-r²SCANH, which here is r²SCAN with 31.4% exact exchange at every range."], "structure": {"cell": {"a": 6.632, "c": 8.122}, "sites": [["Cs", "3a", 0, 0, 0], ["I", "3a", 0, 0, 0.4823], ["O", "9b", 0.1399, 0.8601, 0.3787]], "relaxed_in": "r²SCAN", "starting_structure": "a calculated one from the Open Quantum Materials Database"}, "values": {"band_gap_by_DD-r²SCANH_in_eV": 5.52, "excess_of_the_least_direct_gap_over_the_band_gap_by_DD-r²SCANH_in_eV": 0, "electronic_permittivity_by_r²SCAN": 3.19}, "notes_on_the_results": {"notes": ["That share is the inverse of the electronic permittivity, which by perturbation theory in r²SCAN is 3.19, the mean of the principal values 2.92, 3.32 and 3.32.", "Band gap in DD-r²SCANH, with spin–orbit coupling: 5.52 eV, direct, at a point near k = (0.01, 0.95, 0.5). Without the coupling the band gap is 5.72 eV. Here k is in the reciprocal axes of the conventional cell."]}, "run_times": {"this_calculation": ["r²SCAN DFPT permittivity and Born charges with their ground state (5 atoms, 108 k-points, further k-points of its own for the field's response): 15 s on 4 vCPUs (AMD EPYC).", "r²SCAN-based global hybrid single point with band energies (5 atoms, 54 k-points, bands at 1 k-point): 23 s on 16 vCPUs (AMD EPYC).", "r²SCAN-based global hybrid+SOC single point with band energies (5 atoms, 54 k-points, bands at 1 k-point): 44 s on 16 vCPUs (AMD EPYC).", "Together these used 19 vCPU-minutes."]}}